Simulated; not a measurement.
{"formula": "Zr2Rh2Au", "space_group": "P4/mbm", "property": "orbital make-up of the electronic states", "method": {"name": "r²SCAN, with Löwdin's projections of the states", "program": "our DFT code", "known_error": "In our tests on 61 crystals, our DFT code and VASP agreed within 0.05 eV on a centre and 1 point on a share nine times in ten, but another choice of orbitals often changes a share by 10 to 60% of itself, and typically moves a centre by 0.1 eV, or by 0.3 for an early metal's d and 0.7 for a metal's p."}, "notes": ["Our DFT code projects the states on free atoms' orbitals, made orthogonal by Löwdin's method, and our own script averages over energy, so counts and shares are approximate.", "A shell's centre is the mean energy of the middle 80% of its filled states, over all its element's atoms, and its marks are the means around their 10% and 90% points. Its count includes its share of the bonds, so a formally empty shell has one too.", "Energies are from the Fermi level, and states are counted down to −12 eV, or −17 for Zr 4d. A shell may have gaps between its marks, so its centre is a mean and needn't be a level. Weight in a distant band can pull a mark far out, and the centre too.", "Densities of states are of both spins, and are converged to about 5%, except beside narrow peaks and in dips. Those at the Fermi level are averaged over about 0.1 eV, so beside a steep edge they take in its tail.", "The rest of the states lies in shells that aren't named, such as most elements' outer s, or in no orbital, as between the atoms. Most metals' empty p shells aren't projected on, so their neighbours' counts and shares take in part of that weight.", "These states are calculated without spin–orbit coupling, which would split Au 5d."], "values": {"filled_shells": {"Zr 4d": {"electrons_per_atom": 2.9, "centre_eV": -2.75, "lower_mark_eV": -5.2, "upper_mark_eV": -0.3}, "Rh 4d": {"electrons_per_atom": 8.3, "centre_eV": -2.91, "lower_mark_eV": -4.7, "upper_mark_eV": -1.5}, "Au 5d": {"electrons_per_atom": 9.6, "centre_eV": -4.75, "lower_mark_eV": -5.5, "upper_mark_eV": -2.7}}, "states_at_the_fermi_level_per_eV_per_atom": 0.66, "mean_states_per_eV_per_atom_in_ranges_from_the_fermi_level": {"−1.5 to 0 eV": 0.53, "−0.3 to 0 eV": 0.72, "0 to 0.3 eV": 0.57, "0 to 1.5 eV": 0.62}, "shares_at_the_fermi_level_percent": {"Zr 4d": 55, "Rh 4d": 21, "Au 5d": 2, "the rest": 22}, "states_at_the_fermi_level_per_eV_per_atom_of_its_element": {"Zr 4d": 0.91, "Rh 4d": 0.35, "Au 5d": 0.066}}, "structure": {"cell": {"a": 7.409, "c": 3.266}, "sites": [["Zr", "4g", 0.1672, 0.6672, 0], ["Rh", "4h", 0.3649, 0.8649, 0.5], ["Au", "2b", 0, 0, 0.5]], "relaxed_in": "r²SCAN", "starting_structure": "a calculated one from the Alexandria database"}, "ground_state": {"method": "r²SCAN", "program": "our DFT code", "energy_above_hull_meV_per_atom": 40, "magnetic_order": "none"}, "notes_on_the_results": {"notes": ["Within 1.5 eV of the Fermi level the density of states, per eV and atom and averaged over about 0.1 eV, is highest (0.96) at the upper end of that range. Within 1.5 eV of the Fermi level it is lowest (0.34) at −1.25 eV."]}, "run_times": {"this_property": ["Our DFT code, r²SCAN single point with density of states (10 atoms, 275 k-points, 1,620-point k-mesh for the density of states): 11 s on 16 vCPUs (AMD EPYC)."]}}